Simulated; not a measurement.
{"formula": "K2UNp2Se6", "space_group": "C2/m", "property": "electric field gradients and quadrupole couplings", "method": {"name": "r²SCAN+rVV10", "program": "dft", "known_error": "In our tests on 74 crystals, none a known magnet or with a U, 83 quadrupole couplings lay typically 10% from the measured ones, but small ones can be far off, and in four salts with nearly degenerate d orbitals Fe's Mössbauer splittings were mostly 1.6 to 3 times too large."}, "notes": ["The gradients are for atoms at rest. Vzz is the tensor's principal value of largest size. A coupling is the size of eQVzz/h, for the isotope's tabulated quadrupole moment Q (Stone, IAEA, INDC(NDS)-0833, 2021). A site's number counts its element's sites in the structure's order.", "Spin–orbit coupling is left out, which can move the gradients at and beside U and Np. In our tests it moved some heavy elements' by next to nothing, and Bi's in Bi₂Se₃ by over half.", "The remaining notes are on the crystal's structure and ground state.", "A partly filled 5f shell has several states in r²SCAN, and a calculation can end in one that is up to 0.1 eV per atom above the lowest, with another gap and another ranking of the magnetic orders.", "The ground state's moments on uranium and neptunium are the spins alone, without the orbital moments that spin–orbit coupling brings. The real moments on uranium and neptunium, and their order, may be quite different, or they may vanish.", "r²SCAN puts the filled 5f levels of uranium and neptunium too high and the empty ones too low, so the real gap may be much wider than r²SCAN's.", "r²SCAN+rVV10 can choose the wrong magnetic order, or give one to a crystal that really has none."], "caution": "Some of these results are doubtful; see the notes after them.", "values": {"sites": {"K": {"Vzz_1e21_V_per_m2": -1.11, "asymmetry": 0.05, "Vzz_axis": "at 44° to its shortest bond (to Se)", "isotope": "39K", "quadrupole_coupling_size_MHz": 1.62, "highest_NQR_line_MHz": 0.81}, "U": {"Vzz_1e21_V_per_m2": null}, "Np": {"Vzz_1e21_V_per_m2": null}, "Se1": {"Vzz_1e21_V_per_m2": -1.51, "asymmetry": 0.79}, "Se2": {"Vzz_1e21_V_per_m2": -1.7, "asymmetry": 0.99}}}, "structure": {"cell": {"a": 7.375, "b": 12.7, "c": 7.994, "beta": 107.93}, "sites": [["K", "4g", 0, 0.1688, 0], ["U", "2c", 0, 0, 0.5], ["Np", "4h", 0, 0.3337, 0.5], ["Se", "4i", 0.2547, 0, 0.2943], ["Se", "8j", 0.2328, 0.163, 0.7064]], "relaxed_in": "r²SCAN+rVV10", "starting_structure": "a calculated one from the Alexandria database"}, "ground_state": {"method": "r²SCAN+rVV10", "program": "dft", "energy_above_hull_meV_per_atom": 11, "magnetic_order": "antiferromagnetic"}, "notes_on_the_results": {"notes": ["In 10²¹ V/m², Vzz comes out as +8.71 (asymmetry 0.46) at U and +14.6 (asymmetry 0.07) at Np. That isn't given as a value, since the f shell may be partly filled, and this calculation can't be relied on for which of its orbitals are filled.", "The gradients are those of the magnetic state, whose order, uneven filling of the orbitals or slight distortion can give a site a gradient or an asymmetry that the structure's symmetry forbids. Where it makes a site's atoms differ, the largest is given. Vzz runs from −1.70 to −1.36 at Se2. An NQR line leaves out the hyperfine field of that order, which would split it.", "Where the asymmetry is near 1, Vzz's sign and axis say little.", "The remaining notes are on the crystal's structure and ground state.", "In its magnetic order, a distortion strains the crystal by up to 0.4%, which is averaged out in the structure that is given.", "The ground state's band edges weren't searched for again with spin–orbit coupling, so its gap with that may be too wide."]}, "run_times": {"this_property": ["r²SCAN+rVV10 single point with electric field gradients (22 atoms, 75 k-points, spin-polarised): 60 min on 16 vCPUs (Intel Xeon)."]}}